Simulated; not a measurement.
{"formula": "CaHfS3", "space_group": "Pnma", "property": "pair of antisites", "of": {"defect": "Ca and Hf on each other's sites", "charge": 0}, "method": {"name": "r²SCAN supercell, relaxed in a fixed cell", "program": "dft", "known_error": "It wasn't checked against measurement; in our tests larger cells changed it by up to 0.52 eV, and may change it by more where the two atoms aren't neighbours or leave their sites."}, "notes": ["Two nearby atoms of unlike elements, from among Ca and Hf, were exchanged in a supercell of 80 atoms that repeats every 13.1 Å, and all atoms were relaxed in the fixed cell.", "Only the neutral defect was calculated, though in a crystal with a gap a charged one may cost less.", "The values leave out spin–orbit coupling.", "The remaining notes are on the crystal's structure and ground state.", "The gap in r²SCAN is typically 20 to 30% too narrow, by our tests."], "structure": {"cell": {"a": 6.999, "b": 9.562, "c": 6.533}, "sites": [["Ca", "4c", 0.0908, 0.25, 0.4681], ["Hf", "4a", 0, 0, 0], ["S", "4c", 0.4672, 0.25, 0.622], ["S", "8d", 0.1911, 0.5616, 0.6841]], "relaxed_in": "r²SCAN", "starting_structure": "a calculated one from the Materials Project"}, "values": {"energy_to_exchange_two_nearby_atoms_eV": 1.53}, "ground_state": {"method": "r²SCAN", "program": "dft", "energy_above_hull_meV_per_atom": 30, "magnetic_order": "none"}, "notes_on_the_results": {"notes": ["The cheapest pair is Ca–Hf (3.74 Å), whose exchange takes 1.53 eV.", "The mean distance to the atoms that were nearest to each site goes from 2.89 to 2.63 Å with Hf on Ca's site (6 S) and from 2.53 to 2.69 Å with Ca on Hf's site (6 S). The distances that shorten by 0.4 Å or more, to under 3.6 Å, are 1 Hf–S from 3.00 to 2.59 Å and 1 S–S from 3.88 to 3.41 Å.", "The crystal's gap in r²SCAN is 1.83 eV, and the swap leaves no level deep in it, and no free electrons or holes.", "A learned potential (PET-OMat) gave DFT its first guesses, and found no other low minimum by pushing the atoms around this pair, leaving aside any in which it goes back. Also relaxed: Ca–Hf (4.27 Å), 0.04 eV higher; Ca–Hf (3.93 Å), 0.05 eV higher."]}, "run_times": {"this_property": ["The learned potential PET-OMat, relaxations of a supercell with an antisite pair (80 atoms, 3 defect positions): 43 s on 16 vCPUs (AMD EPYC).", "r²SCAN relaxation in a fixed cell, 4 runs (80 atoms, 4 k-points): from 45 s (5 steps) to 91 s (6 steps) on 16 vCPUs (Intel Xeon), summing to 4.6 min.", "r²SCAN single point, 9 runs (80 atoms): from 50 s (2×2×2 k-mesh) to 1.7 min (4 k-points, spin-polarised) on 16 vCPUs (Intel Xeon), summing to 11 min.", "r²SCAN single point, 2 runs (20 atoms): 17 s (16 k-points) and 21 s (32 k-points) on 4 vCPUs (AMD EPYC).", "Together these used 4.4 vCPU-hours.", "Its runs, timed or not, include those on the perfect crystal."]}}